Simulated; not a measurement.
{"formula": "Ni12AlAs3", "space_group": "P4/mmm", "property": "electric field gradients and quadrupole couplings", "method": {"name": "r²SCAN", "program": "our DFT code", "known_error": "In our tests on 74 crystals, 83 quadrupole couplings of various elements lay typically 10% from the measured ones, and within 25% four times in five, though small ones can be far off."}, "notes": ["The gradients are for atoms at rest. Vzz is the tensor's principal value of largest size. A coupling is the size of eQVzz/h, for the isotope's tabulated quadrupole moment Q (Stone, IAEA, INDC(NDS)-0833, 2021). A site's number counts its element's sites in the structure's order."], "caution": "Some of these results are doubtful; see the notes after them.", "structure": {"cell": {"a": 3.541, "c": 14.188}, "sites": [["Ni", "1a", 0, 0, 0], ["Ni", "1b", 0, 0, 0.5], ["Ni", "2g", 0, 0, 0.2519], ["Ni", "4i", 0, 0.5, 0.1253], ["Ni", "4i", 0, 0.5, 0.3751], ["Al", "1c", 0.5, 0.5, 0], ["As", "1d", 0.5, 0.5, 0.5], ["As", "2h", 0.5, 0.5, 0.2456]], "relaxed_in": "r²SCAN", "starting_structure": "a calculated one from the Alexandria database"}, "values": {"sites": {"Ni1": {"Vzz_1e21_V_per_m2": -3.6, "asymmetry": 0.0, "isotope": "61Ni", "quadrupole_coupling_size_MHz": 14.1, "highest_NQR_line_MHz": 7.04}, "Ni2": {"Vzz_1e21_V_per_m2": -6.09, "asymmetry": 0.0, "isotope": "61Ni", "quadrupole_coupling_size_MHz": 23.8, "highest_NQR_line_MHz": 11.9}, "Ni3": {"Vzz_1e21_V_per_m2": -6.21, "asymmetry": 0.0, "isotope": "61Ni", "quadrupole_coupling_size_MHz": 24.3, "highest_NQR_line_MHz": 12.2}, "Ni4": {"Vzz_1e21_V_per_m2": -4.9, "asymmetry": 0.17, "isotope": "61Ni", "quadrupole_coupling_size_MHz": 19.2, "highest_NQR_line_MHz": 9.64}, "Ni5": {"Vzz_1e21_V_per_m2": -6.19, "asymmetry": 0.04, "isotope": "61Ni", "quadrupole_coupling_size_MHz": 24.3, "highest_NQR_line_MHz": 12.1}, "Al": {"Vzz_1e21_V_per_m2": -0.08, "asymmetry": 0.0, "isotope": "27Al", "quadrupole_coupling_size_MHz": 0.291, "highest_NQR_line_MHz": 0.087}, "As1": {"Vzz_1e21_V_per_m2": 0.23, "asymmetry": 0.0, "Vzz_axis": "along c", "isotope": "75As", "quadrupole_coupling_size_MHz": 1.75, "highest_NQR_line_MHz": 0.876}, "As2": {"Vzz_1e21_V_per_m2": 1.2, "asymmetry": 0.0, "Vzz_axis": "along c", "isotope": "75As", "quadrupole_coupling_size_MHz": 9.0, "highest_NQR_line_MHz": 4.5}}}, "ground_state": {"method": "r²SCAN", "program": "our DFT code", "energy_above_hull_meV_per_atom": 51, "magnetic_order": "none"}, "notes_on_the_results": {"notes": ["By Löwdin's projections, As1's p orbital along the axis of Vzz holds 1.24 electrons, and the two across it 1.24 each on average; As2's p orbital along the axis of Vzz holds 1.23 electrons, and the two across it 1.25 each on average. These counts move charge from anions to cations, so they compare only between sites with like neighbours, and to about 0.03 electron. In our tests an imbalance of under 0.2 electron followed the gradient poorly.", "The gradient at Ni1, Ni2, Ni3, Ni4 and Ni5 is less sure than the known error says. In our repeats of gradients over 0.3 × 10²¹ V/m² that passed our other checks, our DFT code's and VASP's sizes differed by over a quarter at 17 of 48 sites of Ni and 12 of 44 of Ir, against 4% of all others.", "At Ni1, Ni2, Ni3, Ni4, Ni5 and Al, a coarser mesh of k-points may change the gradient by up to a quarter, or by 0.04 × 10²¹ V/m² where it is small."]}, "run_times": {"this_property": ["Our DFT code, r²SCAN single point with electric field gradients (16 atoms, 1,014 k-points): 23 s on 16 vCPUs (AMD EPYC).", "Our DFT code, r²SCAN single point with electric field gradients (16 atoms, 484 k-points): 63 s on 4 vCPUs (Intel Xeon).", "Our DFT code, r²SCAN single point (16 atoms, 1,176 k-points): 40 s on 16 vCPUs (AMD EPYC).", "Together these used 21 vCPU-minutes."]}}